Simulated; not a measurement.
{"formula": "SiSeS", "space_group": "Cmmm", "property": "spin–orbit splittings at the band edges", "method": {"name": "r²SCAN with spin–orbit coupling", "program": "dft", "known_error": "In our tests on 11 semiconductors with no atom heavier than tellurium, r²SCAN's split-off energies were typically 5% under the measured ones (in Carrier and Wei, arXiv:cond-mat/0403409), while its gaps are usually too narrow, and its spin splittings have had only one test against measurement (Sakano et al., arXiv:1205.3005)."}, "notes": ["The bands, and so the gap, were made self-consistent with spin–orbit coupling, with no atom moved.", "The crystal has an inversion, which with time reversal keeps every level twofold, so no band's spins are split.", "Coordinates of k are in the reciprocal axes of the conventional cell.", "The remaining notes are on the crystal's structure and ground state.", "The gap in r²SCAN+rVV10 is typically 20 to 30% too narrow, by our tests."], "structure": {"cell": {"a": 9.968, "b": 8.499, "c": 3.508}, "sites": [["Si", "4g", 0.139, 0, 0], ["Se", "4h", 0.2869, 0, 0.5], ["S", "4i", 0, 0.1907, 0]], "relaxed_in": "r²SCAN+rVV10", "starting_structure": "a calculated one from the Alexandria database"}, "values": {"r²SCAN_gap_without_the_coupling_eV": 2.44, "r²SCAN_gap_with_the_coupling_eV": 2.44, "valence_top_at": "near k = (0, 0.33, 0)", "conduction_bottom_at": "Γ", "valence_spin_splitting_meV": 0, "valence_spin_splitting_coefficient_α_eV_Å": 0, "conduction_spin_splitting_meV": 0, "conduction_spin_splitting_coefficient_α_eV_Å": 0}, "ground_state": {"method": "r²SCAN+rVV10", "program": "dft", "energy_above_hull_meV_per_atom": 16, "magnetic_order": "none"}, "notes_on_the_results": {"notes": ["Without the coupling, neither edge is a threefold level that lies clear of the other bands, so no split-off energy is given."]}, "run_times": {"this_property": ["r²SCAN single point, 2 runs (6 atoms): 6 s (64 k-points) and 10 s (288 k-points) on 4 vCPUs (AMD EPYC).", "r²SCAN single point with band energies, 2 runs (6 atoms, 64 k-points): 6 s (bands at 11 k-points) and 10 s (bands at 95 k-points) on 4 vCPUs (AMD EPYC).", "r²SCAN+SOC single point with band energies (6 atoms, 64 k-points, with a search for the band edges over many further k-points): 6 s on 16 vCPUs (AMD EPYC).", "Together these used 3.7 vCPU-minutes."]}}